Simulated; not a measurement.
{"formula": "Sr4Au5Zn2", "space_group": "P2/m", "property": "orbital make-up of the electronic states", "method": {"name": "r²SCAN, with Löwdin's projections of the states", "program": "our DFT code", "known_error": "In our tests on 61 crystals, our DFT code and VASP agreed within 0.05 eV on a centre and 1 point on a share nine times in ten, but another choice of orbitals often changes a share by 10 to 60% of itself, and typically moves a centre by 0.1 eV, or by 0.3 for an early metal's d and 0.7 for a metal's p."}, "notes": ["Our DFT code projects the states on free atoms' orbitals, made orthogonal by Löwdin's method, and our own script averages over energy, so counts and shares are approximate.", "A shell's centre is the mean energy of the middle 80% of its filled states, over all its element's atoms, and its marks are the means around their 10% and 90% points. Its count includes its share of the bonds, so a formally empty shell has one too.", "In our tests against measurement (in arXiv:1505.05245 and arXiv:2007.11150), r²SCAN put the d states of Zn and Cd 1.6 to 3.2 eV too high.", "Energies are from the Fermi level, and states are counted down to −12 eV, or −17 for Zn 3d. A shell may have gaps between its marks, so its centre is a mean and needn't be a level. Weight in a distant band can pull a mark far out, and the centre too.", "Densities of states are of both spins, and are converged to about 5%, except beside narrow peaks and in dips. Those at the Fermi level are averaged over about 0.1 eV, so beside a steep edge they take in its tail.", "The empty d shell of Sr is projected on for the shares, and not for the counts.", "The d shell of Sr is wide enough to take in part of the neighbours' states, so its weight at the Fermi level can be too high.", "These states are calculated without spin–orbit coupling, which would split Au 5d."], "caution": "Some of these results are doubtful; see the notes after them.", "values": {"filled_shells": {"Au 5d": {"electrons_per_atom": 9.9, "centre_eV": -4.65, "lower_mark_eV": -5.5, "upper_mark_eV": -3.8}, "Zn 3d": {"electrons_per_atom": 10.0, "centre_eV": -7.65, "lower_mark_eV": -8.0, "upper_mark_eV": -7.1}}, "states_at_the_fermi_level_per_eV_per_atom": 0.43, "mean_states_per_eV_per_atom_in_ranges_from_the_fermi_level": {"−1.5 to 0 eV": 0.29, "−0.3 to 0 eV": 0.4, "0 to 0.3 eV": 0.45, "0 to 1.5 eV": 0.59}, "shares_at_the_fermi_level_percent": {"Sr 4d": 42, "Au 5d": 5, "the rest": 53}, "states_at_the_fermi_level_per_eV_per_atom_of_its_element": {"Sr 4d": 0.5, "Au 5d": 0.044, "Zn 3d": 0.006}}, "structure": {"cell": {"a": 7.734, "b": 4.162, "c": 8.947, "beta": 93.08}, "sites": [["Sr", "2m", 0.2131, 0, 0.3523], ["Sr", "2m", 0.2706, 0, 0.8687], ["Au", "1b", 0, 0.5, 0], ["Au", "2n", 0.1126, 0.5, 0.6248], ["Au", "2n", 0.3831, 0.5, 0.1247], ["Zn", "2n", 0.4405, 0.5, 0.6243]], "relaxed_in": "r²SCAN", "starting_structure": "a calculated one from the Alexandria database"}, "ground_state": {"method": "r²SCAN", "program": "our DFT code", "energy_above_hull_meV_per_atom": 58, "magnetic_order": "none"}, "notes_on_the_results": {"notes": ["Within 1.5 eV of the Fermi level the density of states, per eV and atom and averaged over about 0.1 eV, is highest (0.69) at +1.00 eV. Within 1.5 eV of the Fermi level it is lowest (0.14) at the lower end of that range.", "The rest of the states lies in shells that aren't named, such as most elements' outer s, or in no orbital, as between the atoms. At the Fermi level it is so large that the named shells are a poor description. Most metals' empty p shells aren't projected on, so their neighbours' counts and shares take in part of that weight."]}, "run_times": {"this_property": ["Our DFT code, r²SCAN single point with density of states, 2 runs (11 atoms, 180 k-points, 1,152-point k-mesh for the density of states): 54 to 62 s each on 16 vCPUs.", "Of these, the runs added for the analysis of the shells (methods run: r²SCAN) used 14 vCPU-minutes.", "Of these, the runs added for the analysis of the Fermi level (methods run: r²SCAN) used 17 vCPU-minutes.", "A calculation may also rest on runs that weren't added for it."]}}